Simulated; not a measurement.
{"formula": "YNbAl4", "space_group": "F-43m", "property": "Bader charges", "method": {"name": "r²SCAN, with Bader's analysis of the density", "program": "our DFT code", "known_error": "In our tests on over 100 crystals, our DFT code's and VASP's mean charges of an element differed by 0.01 e in the median, and by about 0.3 e at most, in perchlorates, where our DFT code's match a calculation with all the electrons."}, "notes": ["A Bader charge is not an oxidation state: in a salt it's usually smaller, and in an alloy it also counts how the atoms share the space.", "Our own script averages the atoms' charges, and gives any maximum of the density on a bond between two like atoms of a non-metal or metalloid to those atoms.", "Electrons between the atoms, as in an electride, count as an atom's unless the density has a maximum there."], "caution": "The crystal's structure or ground state is in some doubt; see the notes after the results.", "structure": {"cell": {"a": 7.537}, "sites": [["Y", "4a", 0, 0, 0], ["Nb", "4c", 0.25, 0.25, 0.25], ["Al", "16e", 0.6243, 0.6243, 0.6243]], "relaxed_in": "r²SCAN", "starting_structure": "a calculated one from the Alexandria database"}, "values": {"mean_charges_e": {"Y": 1.42, "Nb": 0.15, "Al": -0.39}, "mean_basin_volumes_Å3": {"Y": 15.2, "Nb": 21.3, "Al": 17.6}}, "ground_state": {"method": "r²SCAN", "program": "our DFT code", "energy_above_hull_meV_per_atom": 85, "magnetic_order": "none"}, "notes_on_the_results": {"notes": ["The remaining notes are on the crystal's structure and ground state.", "The ground state's bands, in r²SCAN, touch or overlap only slightly, and that functional can close a real gap."]}, "run_times": {"this_property": ["Our DFT code, r²SCAN single point with Bader charges (6 atoms, 1,024 k-points): 11 s on 4 vCPUs (Intel Xeon)."]}}